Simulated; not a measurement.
{"formula": "Ba6NiPd2Au", "space_group": "R3", "property": "plasma frequency and Fermi velocity", "method": {"name": "r²SCAN", "program": "The DFT code and BoltzTraP2 26.3.1", "known_error": "In our tests on 28 metals, its plasma frequencies missed the measured ones by 13% in the median and were mostly too high, most of all in the magnets Fe and FeSn, at 1.7 and 2.6 times the measured."}, "notes": ["BoltzTraP2 interpolated the bands from 825 irreducible k-points. The sums over the Fermi surface are at 300 K, without spin–orbit coupling. The plasma frequency is Drude's, unscreened. All electrons are taken to have one mean free path λ, which isn't calculated. Correlations that make electrons heavier are left out."], "values": {"plasma_frequency_eV": 2.06, "rms_fermi_velocity_1e5_m_per_s": 3.1, "resistivity_times_mean_free_path_1e-16_ohm_m2": 39.8, "lowest_plasma_frequency_eV": 1.9, "highest_plasma_frequency_eV": 2.34, "resistivity_times_mean_free_path_along_best_axis_1e-16_ohm_m2": 33.2, "resistivity_times_mean_free_path_along_worst_axis_1e-16_ohm_m2": 44.2}, "structure": {"cell": {"a": 7.892, "c": 22.342}, "sites": [["Ba", "9b", 0.0013, 0.3384, 0], ["Ba", "9b", 0.0091, 0.6903, 0.1711], ["Ni", "3a", 0, 0, 0.254], ["Pd", "3a", 0, 0, 0.0811], ["Pd", "3a", 0, 0, 0.5853], ["Au", "3a", 0, 0, 0.756]], "relaxed_in": "r²SCAN", "starting_structure": "a calculated one from the Alexandria database"}, "ground_state": {"method": "r²SCAN", "program": "dft", "energy_above_hull_meV_per_atom": 95, "magnetic_order": "none"}, "notes_on_the_results": {"notes": ["The plasma frequency is 1.90 eV in the ab plane and 2.34 along c, with a root mean square of 2.06. On their own k-mesh, these sums have 0.68 states per eV and atom at the Fermi level.", "The resistivity times λ is 44.2 × 10⁻¹⁶ Ω m² in the ab plane and 33.2 along c, with a harmonic mean of 39.8."]}, "run_times": {"this_property": ["r²SCAN single point with band energies, 7 runs (10 atoms, 5×5×5 k-mesh): from 12 s (bands at 40 k-points) to 52 s (bands at 825 k-points) on 16 vCPUs (AMD EPYC), summing to 3.7 min.", "BoltzTraP2, band interpolation and Boltzmann transport, 4 runs (10 atoms, 6 bands): from 2 s (112 irreducible k-points) to 5 s (825 irreducible k-points) on 4 vCPUs (Intel Xeon), summing to 13 s.", "Together these used 60 vCPU-minutes."]}}